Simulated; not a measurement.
{"formula": "(C4H6O2N2)(C4H4O4)", "space_group": "P-1", "property": "refractive index and optical absorption", "method": {"name": "r²SCAN+rVV10 by independent particles, moved to HSE06's gap, without excitons, local fields, phonons or spin–orbit coupling", "program": "dft", "known_error": "In our tests on three crystals of molecules or rare-gas atoms the refractive index was 6 to 9% too high, partly because their relaxed cells are denser than the measured ones."}, "notes": ["Local fields, which are strong in a molecule or a molecular ion, would lower the index most along its bonds, and can halve the birefringence, though they hardly changed a carbonate's.", "The onsets rest on HSE06's gap, which is too narrow in such crystals, and leave out excitons, which lower a real edge and so take back much of that error, or reverse it. In our two tests, that gap lay 0.3 and 0.4 eV above the measured edge of absorption.", "Coordinates of k are in the reciprocal axes of the conventional cell.", "The remaining notes are on the crystal's structure and ground state.", "In a crystal of molecules, the gap in r²SCAN+rVV10 was typically 35 to 45% narrower than by G₀W₀ in our tests."], "values": {"refractive_index_at_long_wavelengths": 1.68, "electronic_permittivity": 2.82, "refractive_index_at_589_nm": 1.71, "refractive_index_at_589_nm_by_polarisation": {"at 59° from a": 1.48, "at 17° from c": 1.69, "at 27° from b": 1.92}, "birefringence_at_long_wavelengths": 0.404, "birefringence_at_589_nm": 0.441, "abbe_number": 32, "onset_of_direct_absorption_at_1_per_μm_eV": 4.34, "onset_above_band_gap_eV": 0.39, "onset_of_direct_absorption_at_10_per_μm_eV": 5.25, "direct_absorption_at_589_nm_per_μm": 0, "efficiency_of_an_ideal_solar_cell_0.5_μm_thick_by_direct_absorption_percent": 0.0}, "structure": {"cell": {"a": 5.821, "b": 6.535, "c": 7.252, "alpha": 110, "beta": 91.13, "gamma": 117.64}, "sites": [["C", "2i", 0.0101, 0.4158, 0.1595], ["C", "2i", 0.1332, 0.3585, 0.9836], ["C", "2i", 0.3409, 0.1524, 0.3994], ["C", "2i", 0.4284, 0.0568, 0.5273], ["H", "2i", 0.1381, 0.7648, 0.8395], ["H", "2i", 0.1617, 0.5084, 0.2966], ["H", "2i", 0.1818, 0.3793, 0.7151], ["H", "2i", 0.3292, 0.1707, 0.1376], ["H", "2i", 0.3707, 0.0877, 0.6716], ["O", "2i", 0.2215, 0.2673, 0.4591], ["O", "2i", 0.2482, 0.2353, 0.9718], ["O", "2i", 0.4015, 0.1068, 0.2217], ["N", "2i", 0.1101, 0.434, 0.84]], "relaxed_in": "r²SCAN+rVV10", "starting_structure": "a measured one from the Crystallography Open Database"}, "ground_state": {"method": "r²SCAN+rVV10", "program": "dft", "energy_above_hull_meV_per_atom": 178, "magnetic_order": "none"}, "notes_on_the_results": {"notes": ["Every transition is moved up by 1.24 eV, which makes the least direct gap 4.09 eV, as in HSE06. The band gap in HSE06 is 3.96 eV, and without phonons nothing is absorbed between the two.", "The transition across r²SCAN+rVV10's least direct gap, at the zone-boundary point k = (0.5, −0.5, 0), is forbidden or nearly so: its Kane energy 2|p|²/m is under 0.01 eV. The first transition at that point whose mean Kane energy is 1 eV or more lies 1.15 eV higher.", "Some polarisation reaches 1 per μm at 4.32 eV, and at 4.56 eV all of them do, a spread of 0.24 eV. The first polarisation lies at 58° from c and the last at 37° from c, 85° apart.", "Up to 11 eV, the mean ε₂, smoothed by 0.1 eV, has 6 peaks, of which the lowest in energy and the most prominent are 0.49 at 4.6 eV, 3.3 at 5.4 eV, 2.0 at 6.8 eV and 2.0 at 10.7 eV.", "The remaining notes are on the crystal's structure and ground state.", "Its volume ends 5% smaller than in the measured structure from which it began. The calculation leaves out thermal and zero-point expansion."]}, "run_times": {"this_property": ["HSE06 single point with band energies (26 atoms, 48 k-points, bands at 6 k-points): 17 s on 16 vCPUs (AMD EPYC).", "r²SCAN+rVV10 single point with independent-particle optics (26 atoms, 80 k-points, 103 bands, k·p interpolation between the k-points): 24 s on 16 vCPUs (AMD EPYC).", "r²SCAN+rVV10 single point with independent-particle optics (26 atoms, 80 k-points, 1 k-point for the optics, 36 empty bands): 12 s on 16 vCPUs (AMD EPYC).", "Together these used 14 vCPU-minutes."]}}